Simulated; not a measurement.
{"formula": "Tl2CdSnSe4", "space_group": "I-42m", "property": "an insulator's gap by self-consistent GW, with excitons in the screening", "method": {"name": "QSGW with the vertex, starting from the crystal as relaxed in r²SCAN+rVV10", "program": "VASP 6.6.1; our DFT code", "as_run": ["QSGW with the vertex, by VASP on top of our DFT code's G₀W₀, on the structure that r²SCAN+rVV10 relaxed in our DFT code, without spin–orbit coupling or phonons. Starting from HSE06, the levels and orbitals are iterated in both G and the screening, first plainly and then with the attraction between electrons and holes in the screening."], "by_quantity": ["band gap, least direct gap: QSGW with the vertex"], "in_general": "Quasiparticle self-consistent GW, with a vertex that adds the attraction between electrons and holes to its screening, and so removes most of plain QSGW's excess. A like method missed measured gaps by 0.3 eV on average over 101 crystals (Großmann and colleagues, 2025). Spin–orbit coupling and phonons, which both narrow gaps, are left out. Our DFT code calculates the first step and VASP the further cycles. Our own scripts extrapolate the first step in plane waves and k-points, add the cycles' change, corrected for their coarse mesh, and interpolate onto denser bands.", "caveats": ["The vertex's step is from 4 k-points, with 38 filled bands and 65 empty ones. The numerical error is about ±0.12 eV, its largest part from the vertex's bands and cycles."]}, "notes": ["QSGW with the vertex, by VASP on top of our DFT code's G₀W₀, on the structure that r²SCAN+rVV10 relaxed in our DFT code, without spin–orbit coupling or phonons. Starting from HSE06, the levels and orbitals are iterated in both G and the screening, first plainly and then with the attraction between electrons and holes in the screening.", "The attraction between electrons and holes makes the electrons screen more strongly, and that is what narrows the gap."], "structure": {"cell": {"a": 8.045, "c": 6.885}, "sites": [["Tl", "4c", 0, 0.5, 0], ["Cd", "2a", 0, 0, 0], ["Sn", "2b", 0, 0, 0.5], ["Se", "8i", 0.1739, 0.1739, 0.2655]], "relaxed_in": "r²SCAN+rVV10", "starting_structure": "a calculated one, made by putting other elements into a structure from the Materials Project or the Crystallography Open Database and relaxing it with the learned potential PET-OMat"}, "values": {"band_gap_by_QSGW_with_the_vertex_in_eV": 1.69, "least_direct_gap_by_QSGW_with_the_vertex_in_eV": 1.69}, "notes_on_the_results": {"notes": ["Band gap by QSGW with the vertex: 1.69 eV, direct, at the zone-boundary point k = (1, 0, 0). Here k is in the reciprocal axes of the conventional cell.", "Between the two edge states HSE06 gives a gap of 1.11 eV, one step of GW from it gives 1.65, QSGW gives 1.91 and QSGW with the vertex gives 1.69.", "Spin–orbit coupling narrows r²SCAN's gap by 0.23 eV, which isn't included."], "on_the_method": {"uncertainty_of_the_calculation": {"band gap": "0.12 eV"}}}, "run_times": {"this_calculation": ["Our DFT code, G₀W₀@HSE06 quasiparticle energies with their ground state, 2 runs (8 atoms, 568 bands, 100 eV screening cutoff): 64 s (32 k-points) and 91 s (4×4×4 k-mesh) on 16 vCPUs (AMD EPYC).", "Our DFT code, G₀W₀@r²SCAN quasiparticle energies with their ground state, 3 runs (8 atoms, 4 k-points): from 17 s (568 bands, 100 eV screening cutoff) to 61 s (1,146 bands, 165 eV screening cutoff) on 4 vCPUs (AMD EPYC), summing to 1.8 min.", "Our DFT code, G₀W₀@r²SCAN quasiparticle energies with their ground state (8 atoms, 4 k-points, 2,195 bands, 260 eV screening cutoff): 79 s on 16 vCPUs (AMD EPYC).", "Our DFT code, r²SCAN single point, 2 runs (8 atoms): 10 s (45 k-points) and 12 s (192 k-points) on 4 vCPUs (AMD EPYC).", "Our DFT code, r²SCAN single point with band energies, 2 runs (8 atoms, 5×5×5 k-mesh): 12 s (bands at 3 k-points) and 16 s (bands at 59 k-points) on 4 vCPUs (AMD EPYC).", "Our DFT code, r²SCAN+SOC single point with band energies (8 atoms, 4×4×4 k-mesh, with a search for the band edges over many further k-points): 25 s on 16 vCPUs (AMD EPYC)."]}}